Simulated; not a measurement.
{"material": "I4/mmm TiAl₃(001) on Fm-3m HfN(100)", "family": "joints between two conductors", "design": {"substrate": "HfN", "film": "TiAl3", "fit": 1}, "method": "One abrupt interface between two stoichiometric slabs in vacuum, at 0 K, with the film strained to the substrate. Each crystal was relaxed beforehand in r²SCAN+rVV10 in VASP. The learned potential PET-MAD ranked its faces and endings, and with D3 chose the arrangement, and but for a ferromagnet set the film's thinning and inner displacements and each slab's far face, which DFT holds as they are. r²SCAN+rVV10 in our DFT code (PAW, 480 eV, dipole correction) relaxed up to 6 Å on each side of the interface, and the same atoms of each slab alone, for up to three pairs of endings. The values are those of the pair with the highest work of separation less what its two cuts cost in the potential.", "check_against_measurements": {"summary": "The works were compared with published values for 30 pairs. The 6 pairs of solid elements, whose values rest on estimated surface energies, were 0.27 J/m² off (root mean square), but the 24 of a metal on a carbide, nitride or boride, mostly measured as liquid drops and then raised by 28% (the median by which the solid metals' calculated surface energies exceed their liquids' measured surface tensions), were 1.3 J/m² too high on average, and their differences hardly beat predicting none (1.15 against 1.26 J/m²). The work functions of 41 faces, nearly all of elements, were 0.31 eV off, and 0.11 eV too low on average. Works between other compounds, and the distance, are unchecked. About a fifth of the library was added after this comparison: most of its magnets, ordered alloys and semimetals, every crystal of over 24 atoms, and those with Pr, Nd or a noble gas.", "properties": {"work of separation": {"bar": "missed, with an error in a change of 1.18 J/m², against a bar of 0.45 and 1.44 for predicting no change", "least_change_taken_as_resolved": "1.45 J/m²"}, "contact potential": {"bar": "missed, with an error in a change of 0.41 eV, against a bar of 0.30 and 0.82 for predicting no change", "least_change_taken_as_resolved": "0.45 eV"}}}, "known_limit": "Where a line on other endings gives only their values, their warnings weren't printed. Such an ending may have a field, charge in its bands, next to no gap or rearranged atoms, as about half of those in a test of junctions did.", "warnings": ["Nothing tests whether the two crystals would react, or whether this interface could be grown. Other faces, endings or oxygen contents can give very different values."], "substrate": {"formula": "HfN", "space_group": "Fm-3m", "lattice_lengths_A": [4.514, 4.514, 4.514], "face": "(100)", "cells_in_the_ending": 1, "outer_planes_before_relaxing": "HfN, HfN at 2.3 Å", "bare_work_function_eV": 2.18}, "film": {"formula": "TiAl3", "space_group": "I4/mmm", "lattice_lengths_A": [3.816, 3.816, 8.548], "face": "(001)", "cells_in_the_ending": 1, "outer_planes_before_relaxing": "TiAl, Al₂ at 2.1 Å", "bare_work_function_eV": 4.32}, "fit": "9 cells of TiAl₃(001) on 13 of HfN(100), with [010] along [015], in 132.5 Å² and 264 atoms; the film is strained by +0.5% and +0.5% in the plane and −0.2% along its normal", "values": {"work_of_separation_J_per_m2": 2.53, "shortest_distance_across_A": 2.27, "contact_potential_eV": 2.14}, "standard_errors": {}, "definitions": {"work_of_separation_J_per_m2": "The energy to part the interface into two relaxed slabs, with the film still strained.", "shortest_distance_across_A": "The shortest distance between an atom of the substrate and one of the film.", "contact_potential_eV": "The film's work function less the substrate's, on the bare faces that join."}, "search": ["the learned potential PET-MAD, with D3's dispersion, relaxed 32 placings of 2 pairs of endings, and has a work of separation of 2.32 J/m² for this one", "HfN ends, before relaxing and in one cell of its face, in HfN, HfN at 2.3 Å", "TiAl₃ ends, before relaxing and in one cell of its face, in TiAl, Al₂ at 2.1 Å"], "other_endings": ["in the same DFT with TiAl₃ ending in Al₂, TiAl at 2.1 Å, which ranks 0.59 J/m² behind: contact potential +2.06 eV and work of separation 1.96 J/m²"], "bonding": "shortest distance across 2.27 Å (Al–N, the film's atom first); contacts within 1.17 times their covalent radii and 0.7 Å of both atoms' shortest: Ti–N 3.8 per nm² at 2.29–2.33 Å, Al–Hf 3.8 per nm² at 2.81–2.84 Å, Ti–Hf 6.0 per nm² at 2.87–2.92 Å", "structure": {"cell_A": [[-9.576, -6.384, 0.0], [6.384, -9.576, 0.0], [0.0, 0.0, 38.4]], "symbols": "Hf N Hf N Hf N Hf N Hf N Hf N Hf N Hf N Hf N Hf N Hf N Hf N Hf N Hf N Hf N Hf N Hf N Hf N Hf N Hf N Hf N Hf N Hf N Hf N Hf N Hf N Hf N Hf N Hf N Hf N Hf N Hf N Hf N Hf N Hf N Hf N Hf N Hf N Hf N Hf N Hf N Hf N Hf N Hf N Hf N Hf N Hf N Hf N Hf N Hf N Hf N Hf N Hf N Hf N Hf N Hf N Hf N Hf N Hf N Hf N Hf N Hf N Hf N Hf N Hf N Hf N Hf N Hf N Hf N Hf N Hf N Hf N Hf N Hf N Hf N Hf N Hf N Hf N Al Al Ti Al Al Al Ti Al Al Al Ti Al Al Al Ti Al Al Al Ti Al Al Al Ti Al Al Al Ti Al Al Al Ti Al Al Al Ti Al Al Al Ti Al Al Al Ti Al Al Al Ti Al Al Al Ti Al Al Al Ti Al Al Al Ti Al Al Al Ti Al Al Al Ti Al Al Al Ti Al Al Al Ti Al Al Al Ti Al Al Al Ti Al Al Al Ti Al Al Al Ti Al Al Al Ti Al Al Al Ti Al Al Al Ti Al Al Al Ti Al", "substrate_atoms": 156, "positions_from_the_learned_potential_A": [[-4.78, -7.98, 7.11], [-6.38, -9.58, 6.91], [-6.38, -9.58, 9.27], [-4.78, -7.98, 9.25], [-4.79, -7.98, 11.52], [-6.38, -9.58, 11.52], [-6.38, -9.57, 13.78], [-4.79, -7.98, 13.79], [-4.81, -7.97, 16.06], [-6.38, -9.58, 16.11], [-6.36, -9.62, 18.45], [-4.8, -7.93, 18.33], [-4.78, -4.79, 7.11], [-6.38, -6.38, 6.91], [-6.38, -6.38, 9.27], [-4.78, -4.79, 9.25], [-4.79, -4.79, 11.52], [-6.38, -6.38, 11.52], [-6.39, -6.38, 13.78], [-4.79, -4.78, 13.75], [-4.8, -4.78, 15.99], [-6.39, -6.38, 16.11], [-6.41, -6.34, 18.45], [-4.79, -4.75, 18.16], [-1.59, -11.17, 7.11], [-3.19, -12.77, 6.91], [-3.19, -12.77, 9.27], [-1.59, -11.17, 9.25], [-1.6, -11.17, 11.52], [-3.19, -12.77, 11.52], [-3.19, -12.77, 13.76], [-1.6, -11.17, 13.76], [-1.61, -11.17, 16.02], [-3.19, -12.77, 16.1], [-3.19, -12.77, 18.57], [-1.62, -11.18, 18.2], [-1.59, -7.98, 7.11], [-3.19, -9.58, 6.91], [-3.19, -9.58, 9.27], [-1.59, -7.98, 9.25], [-1.6, -7.98, 11.52], [-3.19, -9.58, 11.52], [-3.2, -9.57, 13.77], [-1.6, -7.98, 13.75], [-1.6, -7.99, 15.99], [-3.21, -9.57, 16.08], [-3.22, -9.54, 18.33], [-1.63, -7.98, 18.16], [-1.59, -4.79, 7.11], [-3.19, -6.38, 6.91], [-3.19, -6.38, 9.27], [-1.59, -4.79, 9.25], [-1.6, -4.79, 11.52], [-3.19, -6.38, 11.52], [-3.2, -6.38, 13.77], [-1.6, -4.79, 13.78], [-1.6, -4.79, 16.03], [-3.2, -6.38, 16.07], [-3.21, -6.33, 18.34], [-1.59, -4.78, 18.29], [-1.59, -1.6, 7.11], [-3.19, -3.19, 6.91], [-3.19, -3.19, 9.27], [-1.59, -1.6, 9.25], [-1.6, -1.6, 11.52], [-3.19, -3.19, 11.52], [-3.19, -3.18, 13.77], [-1.59, -1.6, 13.75], [-1.59, -1.59, 15.99], [-3.19, -3.18, 16.07], [-3.14, -3.17, 18.34], [-1.56, -1.59, 18.16], [1.6, -11.17, 7.11], [0.01, -12.77, 6.91], [0.0, -12.77, 9.27], [1.6, -11.17, 9.25], [1.6, -11.17, 11.52], [-0.0, -12.77, 11.52], [-0.0, -12.76, 13.77], [1.6, -11.17, 13.79], [1.61, -11.15, 16.06], [0.0, -12.75, 16.08], [0.03, -12.74, 18.33], [1.64, -11.16, 18.33], [1.6, -7.98, 7.11], [0.01, -9.58, 6.91], [0.0, -9.58, 9.27], [1.6, -7.98, 9.25], [1.6, -7.98, 11.52], [0.0, -9.58, 11.52], [0.0, -9.58, 13.78], [1.6, -7.98, 13.79], [1.58, -8.0, 16.06], [-0.01, -9.58, 16.11], [-0.05, -9.6, 18.45], [1.55, -7.99, 18.33], [1.6, -4.79, 7.11], [0.01, -6.38, 6.91], [0.0, -6.38, 9.27], [1.6, -4.79, 9.25], [1.6, -4.79, 11.52], [-0.0, -6.38, 11.52], [-0.0, -6.39, 13.77], [1.6, -4.79, 13.75], [1.6, -4.79, 15.99], [-0.0, -6.39, 16.07], [-0.05, -6.4, 18.34], [1.6, -4.82, 18.16], [-7.98, -7.98, 7.11], [0.01, -3.19, 6.91], [0.0, -3.19, 9.27], [-7.98, -7.98, 9.25], [-7.98, -7.98, 11.52], [-0.0, -3.19, 11.52], [0.01, -3.19, 13.77], [-7.98, -7.98, 13.79], [-7.96, -7.99, 16.06], [0.01, -3.19, 16.07], [0.02, -3.24, 18.34], [-7.97, -8.02, 18.33], [-1.59, -14.36, 7.11], [-9.57, -6.38, 6.91], [-9.57, -6.38, 9.27], [-1.59, -14.36, 9.25], [-1.6, -14.36, 11.52], [0.0, 0.0, 11.52], [-9.57, -6.38, 13.78], [-1.6, -14.36, 13.76], [-1.59, -14.35, 16.02], [-9.56, -6.39, 16.08], [-9.55, -6.42, 18.33], [-1.6, -14.34, 18.19], [4.79, -7.98, 7.11], [3.2, -9.58, 6.91], [3.19, -9.58, 9.27], [4.79, -7.98, 9.25], [4.79, -7.98, 11.52], [3.19, -9.58, 11.52], [3.19, -9.57, 13.78], [4.79, -7.98, 13.76], [4.8, -7.98, 16.02], [3.2, -9.57, 16.11], [3.24, -9.55, 18.45], [4.82, -7.97, 18.2], [-4.78, -11.17, 7.11], [3.2, -6.38, 6.91], [3.19, -6.38, 9.27], [-4.78, -11.17, 9.25], [-4.79, -11.17, 11.52], [3.19, -6.38, 11.52], [3.19, -6.39, 13.77], [-4.79, -11.17, 13.76], [-4.79, -11.19, 16.02], [3.19, -6.4, 16.08], [3.16, -6.41, 18.33], [-4.78, -11.2, 18.19], [0.54, -1.06, 31.49], [-2.12, -14.36, 31.49], [5.86, -9.04, 29.46], [-7.44, -6.38, 29.4], [-2.12, -14.36, 27.32], [0.54, -1.06, 27.32], [-7.39, -6.38, 25.21], [5.88, -9.07, 25.25], [0.6, -1.0, 23.11], [-2.03, -14.32, 23.23], [-4.6, -7.6, 20.57], [-7.06, -6.11, 21.19], [-2.66, -3.18, 31.49], [4.26, -10.1, 31.49], [2.67, -11.17, 29.46], [-1.06, -2.12, 29.4], [4.26, -10.1, 27.32], [-2.65, -3.19, 27.32], [-1.08, -2.15, 25.16], [2.66, -11.21, 25.16], [-2.77, -3.27, 22.87], [4.37, -10.24, 23.16], [-8.15, -8.36, 20.58], [-1.52, -1.72, 20.36], [-5.85, -5.31, 31.49], [1.07, -12.23, 31.49], [-0.53, -13.3, 29.46], [-4.25, -4.25, 29.4], [1.07, -12.23, 27.32], [-5.84, -5.31, 27.32], [-4.22, -4.27, 25.16], [-0.49, -13.27, 25.25], [-5.71, -5.21, 23.16], [1.01, -12.17, 23.11], [-1.59, -4.78, 20.58], [-4.65, -4.71, 20.36], [4.79, -7.44, 31.49], [-4.25, -11.17, 31.49], [3.73, -5.85, 29.46], [-3.19, -12.76, 29.4], [-4.25, -11.16, 27.32], [4.8, -7.44, 27.32], [-3.19, -12.76, 25.28], [3.69, -5.87, 25.25], [4.83, -7.54, 23.23], [-4.35, -11.2, 23.24], [-0.62, -13.0, 21.11], [-3.19, -12.76, 21.39], [1.6, -9.57, 31.49], [2.13, -6.91, 31.49], [0.54, -7.98, 29.46], [3.2, -8.51, 29.4], [2.13, -6.91, 27.32], [1.6, -9.57, 27.32], [3.2, -8.56, 25.22], [0.54, -7.93, 25.16], [1.6, -9.57, 23.04], [2.19, -6.97, 23.11], [-3.43, -15.32, 21.1], [3.47, -8.89, 21.19], [-1.59, -11.7, 31.49], [-1.06, -9.04, 31.49], [-2.65, -10.1, 29.46], [0.01, -10.64, 29.4], [-1.06, -9.04, 27.32], [-1.59, -11.7, 27.32], [0.01, -10.58, 25.22], [-2.68, -10.06, 25.25], [-1.63, -11.6, 23.24], [-1.16, -8.89, 23.16], [1.98, -11.35, 20.57], [-0.26, -10.25, 21.19], [2.66, -4.25, 31.49], [-6.38, -7.97, 31.49], [1.6, -2.66, 29.46], [-5.31, -9.57, 29.4], [-6.38, -7.97, 27.32], [2.67, -4.25, 27.32], [-5.37, -9.57, 25.22], [1.56, -2.65, 25.16], [2.53, -4.36, 23.16], [-6.38, -7.97, 23.04], [-2.94, -10.2, 21.11], [-5.7, -9.84, 21.18], [-0.53, -6.38, 31.49], [0.0, -3.72, 31.49], [-1.59, -4.78, 29.46], [1.07, -5.32, 29.4], [0.0, -3.72, 27.32], [-0.52, -6.38, 27.32], [1.04, -5.29, 25.16], [-1.59, -4.78, 25.05], [-0.41, -6.29, 22.87], [-0.08, -3.6, 22.87], [3.83, -6.14, 21.11], [1.47, -4.87, 20.36], [-3.72, -8.5, 31.49], [-3.19, -5.85, 31.49], [-4.78, -6.91, 29.46], [-2.12, -7.44, 29.4], [-3.19, -5.84, 27.32], [-3.72, -8.51, 27.32], [-2.1, -7.41, 25.16], [-4.74, -6.92, 25.16], [-3.78, -8.57, 23.11], [-3.1, -5.96, 22.87], [1.21, -7.8, 20.58], [-1.68, -7.84, 20.36]], "relaxed_positions_A": [[-4.78, -7.98, 7.11], [-6.38, -9.58, 6.91], [-6.38, -9.58, 9.27], [-4.78, -7.98, 9.25], [-4.79, -7.98, 11.52], [-6.38, -9.58, 11.52], [-6.39, -9.57, 13.77], [-4.79, -7.98, 13.79], [-4.8, -7.97, 16.08], [-6.38, -9.57, 16.11], [-6.34, -9.61, 18.49], [-4.8, -7.94, 18.3], [-4.78, -4.79, 7.11], [-6.38, -6.38, 6.91], [-6.38, -6.38, 9.27], [-4.78, -4.79, 9.25], [-4.79, -4.79, 11.52], [-6.38, -6.38, 11.52], [-6.38, -6.38, 13.77], [-4.79, -4.79, 13.76], [-4.79, -4.79, 16.01], [-6.39, -6.39, 16.11], [-6.42, -6.34, 18.49], [-4.79, -4.77, 18.16], [-1.59, -11.17, 7.11], [-3.19, -12.77, 6.91], [-3.19, -12.77, 9.27], [-1.59, -11.17, 9.25], [-1.6, -11.17, 11.52], [-3.19, -12.77, 11.52], [-3.19, -12.77, 13.76], [-1.59, -11.17, 13.75], [-1.62, -11.17, 16.03], [-3.19, -12.77, 16.09], [-3.19, -12.77, 18.52], [-1.62, -11.19, 18.17], [-1.59, -7.98, 7.11], [-3.19, -9.58, 6.91], [-3.19, -9.58, 9.27], [-1.59, -7.98, 9.25], [-1.6, -7.98, 11.52], [-3.19, -9.58, 11.52], [-3.2, -9.57, 13.77], [-1.6, -7.98, 13.76], [-1.59, -7.98, 16.01], [-3.21, -9.58, 16.08], [-3.19, -9.55, 18.36], [-1.62, -7.98, 18.16], [-1.59, -4.79, 7.11], [-3.19, -6.38, 6.91], [-3.19, -6.38, 9.27], [-1.59, -4.79, 9.25], [-1.6, -4.79, 11.52], [-3.19, -6.38, 11.52], [-3.2, -6.38, 13.77], [-1.6, -4.79, 13.77], [-1.6, -4.79, 16.06], [-3.2, -6.38, 16.08], [-3.2, -6.33, 18.36], [-1.6, -4.79, 18.3], [-1.59, -1.6, 7.11], [-3.19, -3.19, 6.91], [-3.19, -3.19, 9.27], [-1.59, -1.6, 9.25], [-1.6, -1.6, 11.52], [-3.19, -3.19, 11.52], [-3.19, -3.19, 13.77], [-1.59, -1.59, 13.76], [-1.6, -1.59, 16.01], [-3.19, -3.18, 16.08], [-3.14, -3.18, 18.36], [-1.58, -1.59, 18.16], [1.6, -11.17, 7.11], [0.01, -12.77, 6.91], [0.0, -12.77, 9.27], [1.6, -11.17, 9.25], [1.6, -11.17, 11.52], [0.0, -12.77, 11.52], [-0.0, -12.76, 13.77], [1.59, -11.17, 13.79], [1.61, -11.16, 16.08], [-0.0, -12.75, 16.08], [0.03, -12.77, 18.36], [1.63, -11.16, 18.3], [1.6, -7.98, 7.11], [0.01, -9.58, 6.91], [0.0, -9.58, 9.27], [1.6, -7.98, 9.25], [1.6, -7.98, 11.52], [0.0, -9.58, 11.52], [0.0, -9.57, 13.77], [1.6, -7.98, 13.79], [1.58, -7.99, 16.08], [0.0, -9.58, 16.11], [-0.04, -9.62, 18.49], [1.56, -7.99, 18.3], [1.6, -4.79, 7.11], [0.01, -6.38, 6.91], [0.0, -6.38, 9.27], [1.6, -4.79, 9.25], [1.6, -4.79, 11.52], [0.0, -6.38, 11.52], [0.0, -6.39, 13.77], [1.6, -4.79, 13.76], [1.6, -4.79, 16.01], [0.0, -6.39, 16.08], [-0.05, -6.39, 18.36], [1.6, -4.81, 18.16], [-7.98, -7.98, 7.11], [0.01, -3.19, 6.91], [0.0, -3.19, 9.27], [-7.98, -7.98, 9.25], [-7.98, -7.98, 11.52], [0.0, -3.19, 11.52], [0.0, -3.19, 13.77], [-7.98, -7.98, 13.79], [-7.97, -7.99, 16.08], [0.01, -3.19, 16.08], [0.01, -3.24, 18.36], [-7.97, -8.02, 18.3], [-1.59, -14.36, 7.11], [-9.57, -6.38, 6.91], [-9.57, -6.38, 9.27], [-1.59, -14.36, 9.25], [-1.6, -14.36, 11.52], [0.0, 0.0, 11.52], [-9.57, -6.38, 13.77], [-1.6, -14.37, 13.75], [-1.6, -14.34, 16.03], [-9.56, -6.38, 16.08], [-9.58, -6.41, 18.36], [-1.62, -14.34, 18.17], [4.79, -7.98, 7.11], [3.2, -9.58, 6.91], [3.19, -9.58, 9.27], [4.79, -7.98, 9.25], [4.79, -7.98, 11.52], [3.19, -9.58, 11.52], [3.19, -9.58, 13.77], [4.78, -7.98, 13.75], [4.81, -7.98, 16.03], [3.19, -9.57, 16.11], [3.23, -9.53, 18.49], [4.81, -7.96, 18.17], [-4.78, -11.17, 7.11], [3.2, -6.38, 6.91], [3.19, -6.38, 9.27], [-4.78, -11.17, 9.25], [-4.79, -11.17, 11.52], [3.19, -6.38, 11.52], [3.19, -6.39, 13.77], [-4.79, -11.16, 13.75], [-4.79, -11.2, 16.03], [3.19, -6.4, 16.08], [3.16, -6.38, 18.36], [-4.77, -11.19, 18.17], [0.53, -1.06, 31.56], [-2.13, -14.36, 31.56], [5.85, -9.04, 29.53], [-7.45, -6.38, 29.47], [-2.13, -14.36, 27.39], [0.54, -1.06, 27.39], [-7.4, -6.38, 25.28], [5.89, -9.07, 25.28], [0.6, -1.0, 23.15], [-2.03, -14.31, 23.26], [-4.59, -7.65, 20.56], [-7.02, -6.09, 21.23], [-2.66, -3.19, 31.56], [4.26, -10.1, 31.56], [2.66, -11.17, 29.53], [-1.06, -2.12, 29.47], [4.26, -10.1, 27.39], [-2.66, -3.19, 27.39], [-1.08, -2.15, 25.23], [2.66, -11.21, 25.21], [-2.77, -3.27, 22.91], [4.37, -10.23, 23.22], [-8.18, -8.31, 20.56], [-1.51, -1.74, 20.42], [-5.85, -5.31, 31.56], [1.06, -12.23, 31.56], [-0.53, -13.3, 29.53], [-4.25, -4.25, 29.47], [1.06, -12.23, 27.39], [-5.85, -5.32, 27.39], [-4.22, -4.27, 25.23], [-0.5, -13.26, 25.28], [-5.72, -5.21, 23.22], [1.0, -12.17, 23.15], [-1.59, -4.79, 20.63], [-4.65, -4.7, 20.42], [4.79, -7.44, 31.56], [-4.25, -11.17, 31.56], [3.73, -5.85, 29.53], [-3.19, -12.76, 29.47], [-4.26, -11.17, 27.39], [4.79, -7.44, 27.39], [-3.19, -12.76, 25.35], [3.7, -5.88, 25.28], [4.84, -7.54, 23.26], [-4.35, -11.22, 23.26], [-0.61, -12.99, 21.14], [-3.19, -12.77, 21.36], [1.6, -9.57, 31.56], [2.13, -6.91, 31.56], [0.53, -7.98, 29.53], [3.19, -8.51, 29.47], [2.13, -6.91, 27.39], [1.6, -9.57, 27.39], [3.19, -8.56, 25.28], [0.54, -7.94, 25.21], [1.6, -9.57, 23.1], [2.2, -6.98, 23.15], [-3.41, -15.34, 21.14], [3.49, -8.93, 21.23], [-1.59, -11.7, 31.56], [-1.06, -9.04, 31.56], [-2.66, -10.11, 29.53], [0.0, -10.64, 29.47], [-1.06, -9.04, 27.39], [-1.59, -11.7, 27.39], [0.01, -10.59, 25.28], [-2.69, -10.08, 25.28], [-1.64, -11.6, 23.26], [-1.17, -8.91, 23.22], [1.93, -11.37, 20.56], [-0.29, -10.21, 21.23], [2.66, -4.25, 31.56], [-6.38, -7.98, 31.56], [1.6, -2.66, 29.53], [-5.32, -9.57, 29.47], [-6.38, -7.97, 27.39], [2.66, -4.25, 27.39], [-5.37, -9.57, 25.28], [1.56, -2.65, 25.21], [2.54, -4.36, 23.22], [-6.38, -7.98, 23.1], [-2.97, -10.19, 21.14], [-5.74, -9.87, 21.23], [-0.53, -6.38, 31.56], [0.0, -3.72, 31.56], [-1.59, -4.79, 29.53], [1.07, -5.32, 29.47], [0.0, -3.72, 27.39], [-0.53, -6.38, 27.39], [1.04, -5.3, 25.23], [-1.59, -4.78, 25.1], [-0.41, -6.3, 22.91], [-0.08, -3.61, 22.91], [3.81, -6.16, 21.14], [1.46, -4.87, 20.42], [-3.72, -8.51, 31.56], [-3.19, -5.85, 31.56], [-4.79, -6.91, 29.53], [-2.13, -7.44, 29.47], [-3.19, -5.85, 27.39], [-3.72, -8.51, 27.39], [-2.11, -7.42, 25.23], [-4.75, -6.92, 25.21], [-3.79, -8.57, 23.15], [-3.11, -5.96, 22.91], [1.27, -7.78, 20.56], [-1.68, -7.84, 20.42]], "largest_force_eV_per_A": 0.026}, "run_times": ["structure search with the learned potential PET-MAD and D3 (264 atoms): 372 s on 16 vCPUs (AMD EPYC).", "r²SCAN+rVV10 relaxation of a slab in our DFT code, 5 runs (108 to 264 atoms): 38 to 1,110 s each on 16 vCPUs (AMD EPYC, Intel Xeon).", "r²SCAN+rVV10 single point of a slab in our DFT code, 2 runs (264 atoms): 573 to 667 s each on 60 vCPUs (AMD EPYC).", "r²SCAN+rVV10 single point of a slab in our DFT code, 3 runs (108 to 156 atoms): 47 to 455 s each on 16 vCPUs (AMD EPYC)."]}